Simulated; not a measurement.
{"formula": "Ba2MgWO6", "space_group": "Fm-3m", "property": "relaxed structure and ground state", "method": {"name": "RPBE", "program": "dft", "in_general": "The crystal is relaxed with density functional theory in a plane-wave PAW code, using RPBE, a GGA functional, with spin. DFT starts from a learned potential's guess (PET-MAD or PET-OMat) where that lies near the starting structure, and from the starting structure too where the guess goes far. A few collinear magnetic orders are tried wherever a moment survives, and the relaxation keeps the starting symmetry unless such an order lowers it. All this is at 0 K, for perfectly ordered crystals, without zero-point energy, spin–orbit coupling, a Hubbard U or long-range dispersion forces."}, "structure": {"cell": {"a": 8.26}, "sites": [["Ba", "8c", 0.25, 0.25, 0.25], ["Mg", "4a", 0, 0, 0], ["W", "4b", 0.5, 0.5, 0.5], ["O", "24e", 0.2632, 0, 0]], "relaxed_in": "RPBE", "starting_structure": "a measured one from the Crystallography Open Database", "before_relaxation": {"space_group": "Fm-3m", "cell": {"a": 8.108}, "sites": [["Ba", "8c", 0.25, 0.25, 0.25], ["Mg", "4a", 0, 0, 0], ["W", "4b", 0.5, 0.5, 0.5], ["O", "24e", 0.262, 0, 0]]}}, "values": {"volume_Å3_per_atom": 14.09, "density_g_per_cm3": 6.82, "formation_energy_eV_per_atom": -2.556, "band_gap_eV": 2.9, "least_direct_gap_eV": 2.95, "magnetic_order": "none"}, "measured": ["Measured at an unlisted temperature: a = 8.108 Å (Day et al., Journal of Solid State Chemistry, 2011; COD 1563080). The relaxed volume is 5.7% larger. In the measured cell, the relaxed fractional coordinates put every atom within 0.01 Å of its measured place."], "notes_on_the_results": {"notes": ["Relaxed Ba₂MgWO₆: space group Fm-3m, 10 atoms in the primitive cell, 14.09 Å³ per atom, 6.82 g/cm³", "Neighbours: Ba has 12 O at 2.92 Å [BaO₁₂ cuboctahedron]. Mg has 6 O at 2.17 Å [MgO₆ octahedron]. W has 6 O at 1.96 Å [WO₆ octahedron]. O has 1 W at 1.96 Å, 1 Mg at 2.17 Å and 4 Ba at 2.92 Å. The shortest Ba–Mg distance is 3.58 Å and Ba–W 3.58 Å.", "Formation energy: −2.556 eV per atom, from bcc Ba (space group Im-3m), hcp Mg (space group P6_3/mmc), bcc W (space group Im-3m) and O₂ molecules.", "Magnetism: no moments survive from a start with parallel spins.", "Band gap (RPBE): 2.90 eV, indirect, from Γ to X. The least direct gap is 2.95 eV, at X."]}, "run_times": {"this_calculation": ["RPBE single point, 2 runs (10 atoms): 3 s (7×7×7 k-mesh) and 5 s (4×4×4 k-mesh, spin-polarised) on 4 vCPUs (AMD EPYC).", "RPBE relaxation (10 atoms, 4×4×4 k-mesh, 5 steps): 7 s on 4 vCPUs (AMD EPYC).", "RPBE single point with band energies, 3 runs (10 atoms, 4×4×4 k-mesh): from 2 s (bands at 12 k-points) to 3 s (bands at 33 k-points) on 4 vCPUs (AMD EPYC), summing to 7 s.", "Together these used 88 vCPU-seconds."]}}